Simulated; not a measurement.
{"material": "V on ZnSe(110)", "family": "semiconductors under one contact", "design": {"semiconductor": "ZnSe", "face": "(110)", "contact": "V"}, "name": "V on ZnSe(110)", "semiconductor": "ZnSe", "semiconductor_face": "(110)", "contact": "V", "contact_structure": "bcc", "contact_space_group": "Im-3m", "spin": "none, so any magnetic order is left out", "terminating_element": null, "segregated_element": null, "method": "Periodic cells of alternating semiconductor and contact, each with two interfaces and its own orientation of the contact, which takes the strain. The learned potential PET-MAD chose each cell's endings and arrangement. Our DFT code then relaxed all but the semiconductor's middle in r²SCAN (PAW, 480 eV). A barrier joins r²SCAN's Fermi level to the bulk's HSE06 band edges through the electrostatic potential in that middle, with spin–orbit coupling in the valence edge. It and the interface energy are means of the cell's two interfaces. The interface energy is against the bulk semiconductor and the strained contact, whose strain energy is the learned potential's, at the chemical potentials given, which are in the middle of any range that is left free, and against the pure element for any added atoms. That with no reservoir has each cell at the potentials that favour it least, of those that the two crystals allow. A relaxation has settled once its forces are under 0.12 eV/Å and the next step promises under 0.03 eV, or once they are under 0.35 eV/Å and two steps have gained under 0.03 eV.", "check_against_measurements": {"summary": "The calculated electron barriers were compared with 84 published values, for cleanly laid metals and a few silicides on 16 semiconductors, and their difference between two semiconductors under one contact was 0.42 eV off (root mean square), or 0.38 eV without two partly finished cases. Diamond, SiC, GaN and ZnO were then set aside, as their barriers had been 0.6 to 1.2 eV off in separate checks of changing the contact, and on the other eleven it was 0.30 eV off, against 0.58 eV for predicting none, with barriers that were 0.16 eV too low on average, and nearly 0.4 eV on ZnS, ZnTe and CdTe. The difference between two contacts on one III–V crystal was worse than predicting none, and so was that between two nitrides or other such compounds on Si or Ge. On Ge, counting a later comparison, six of the seven contacts that were calculated under 0.35 eV measure 0.49 to 0.60. The ordered alloys, InAs, GaSb, AlSb, AlP, BP, BAs, BeTe, CdSe, the polar faces of CdS, compound contacts on any of these but Si and Ge, hole barriers, interface energies and the effect of changing the face are unchecked.", "properties": {"electron barrier": {"bar": "missed, with an error in a change of 0.42 eV, against a bar of 0.40 and 1.50 for predicting no change, once two partly finished cases are counted", "least_change_taken_as_resolved": "0.45 eV"}}, "failed": {"a barrier's change between two contacts on one III–V crystal": "an error in a change of 0.22 eV, against a bar of 0.40 and 0.17 for predicting no change", "a barrier's change between two nitrides or other such compounds on Si or Ge": "an error in a change of 0.36 eV, against a bar of 0.40 and 0.26 for predicting no change"}}, "notes": ["every interface is clean and at 0 K; the search lets the outer 3 to 4 Å of each crystal mix, which for a reactive metal can take up most or all of the contact, as that may be only 11 Å thick", "the search is short and can miss the lowest arrangement, and the barriers have no image lowering or band bending", "the k-mesh is shifted to leave out the zone's centre, so states at a band's very edge aren't sampled; a negative barrier means that the Fermi level lies in the band, and its size is rough", "VASP supplied the band edges' small steps from the k-mesh to the true extrema, and the spin–orbit shift"], "caution": "Some of these results are doubtful; see the notes after them.", "electron_barrier_eV": 0.5, "hole_barrier_eV": 1.79, "hse06_band_gap_eV": 2.29, "interface_energy_J_per_m2": 0.59, "interface_energy_with_no_reservoir_J_per_m2": 1.34, "values_are": "means over the cells", "cells_without_a_result": 0, "barrier_standard_error_eV": 0.11, "barrier_standard_error_is": "from the difference between a cell's two interfaces", "chemical_potentials_against_the_elements_eV": {"Zn": -0.85, "Se": -0.85, "V": 0.0}, "cells": [{"contact_face": "(100)", "contact_strains_percent": [0.8, -5.0], "area_angstrom2": 68.1, "formula": "Se41V71Zn33", "electron_barrier_eV": 0.39, "hole_barrier_eV": 1.9, "interface_energy_J_per_m2": 0.5, "rough_electron_barriers_at_the_semiconductors_upper_and_lower_faces_from_the_field_in_its_middle_eV": [0.48, 0.3], "k_mesh": [6, 2, 1], "largest_force_eV_per_angstrom": 0.105, "relaxation_settled": true, "thickest_mixed_layer_angstrom": 0.6, "contact_atoms": 71, "contact_atoms_over_3.6_angstrom_from_the_semiconductors": 45, "structure_from_the_learned_potential": {"lattice_angstrom": [[0.0, 5.667, 0.0], [-12.022, 0.0, 0.0], [5.305, -2.684, 38.009]], "species": ["V", "V", "V", "V", "V", "V", "V", "V", "V", "V", "V", "V", "V", "V", "V", "V", "Se", "V", "V", "V", "V", "V", "V", "V", "Se", "Se", "Se", "Se", "Se", "Se", "Zn", "Zn", "Zn", "Zn", "Zn", "Zn", "Se", "Se", "Se", "Se", "Se", "Se", "Zn", "Zn", "Zn", "Se", "Se", "Se", "Zn", "Zn", "Zn", "Se", "Se", "Se", "Zn", "Zn", "Zn", "Se", "Se", "Se", "Zn", "Zn", "Zn", "Se", "Se", "Se", "Zn", "Zn", "Zn", "Se", "Se", "Se", "Zn", "Zn", "Zn", "Se", "Se", "Se", "Zn", "Zn", "Zn", "Se", "Se", "Se", "Zn", "Zn", "Zn", "Zn", "Zn", "Zn", "Se", "Se", "Se", "Se", "Se", "Se", "Se", "V", "V", "V", "V", "V", "V", "V", "V", "V", "V", "V", "V", "V", "V", "V", "V", "V", "V", "V", "V", "V", "V", "V", "V", "V", "V", "V", "V", "V", "V", "V", "V", "V", "V", "V", "V", "V", "V", "V", "V", "V", "V", "V", "V", "V", "V", "V", "V"], "cartesian_positions_angstrom": [[-7.365, 5.367, -16.005], [-4.25, 5.407, -15.983], [-4.244, 2.628, -15.997], [-7.324, 2.585, -15.967], [-1.215, 5.439, -15.799], [-10.289, 5.396, -15.77], [-1.261, 2.647, -15.766], [-10.295, 2.588, -15.736], [-5.829, 1.143, -14.753], [-2.748, 1.188, -14.448], [-5.806, 4.038, -14.485], [-8.734, 1.165, -14.33], [-11.752, 1.234, -14.235], [-8.749, 3.962, -14.28], [-2.81, 4.08, -14.272], [-11.795, 4.039, -14.172], [-4.426, 2.475, -13.237], [-7.165, 5.485, -13.075], [-4.497, 5.695, -13.048], [-1.248, 5.683, -12.806], [-10.161, 5.518, -12.746], [-6.89, 2.344, -12.837], [-1.459, 2.591, -12.644], [-10.192, 2.446, -12.59], [-8.389, 3.936, -11.635], [-11.794, 4.025, -11.564], [-2.996, 4.429, -11.625], [-6.077, 1.416, -10.261], [-10.037, 1.361, -10.152], [-1.904, 1.557, -10.116], [-3.966, 0.233, -9.825], [-8.029, 5.713, -9.818], [-0.032, 5.771, -9.724], [-6.01, 2.771, -8.064], [-10.006, 2.784, -8.033], [-1.999, 2.86, -7.997], [-4.033, 4.255, -8.039], [-8.004, 4.187, -7.979], [-11.997, 4.202, -7.935], [-2.004, 1.417, -6.011], [-10.018, 1.417, -6.011], [-6.011, 1.417, -6.011], [0.0, 0.0, -6.011], [-8.014, 0.0, -6.011], [-4.007, 0.0, -6.011], [0.0, 4.25, -4.007], [-8.014, 4.25, -4.007], [-4.007, 4.25, -4.007], [-10.018, 2.834, -4.007], [-6.011, 2.834, -4.007], [-2.004, 2.834, -4.007], [-10.018, 1.417, -2.004], [-6.011, 1.417, -2.004], [-2.004, 1.417, -2.004], [-8.014, 0.0, -2.004], [-4.007, 0.0, -2.004], [0.0, 0.0, -2.004], [-8.014, 4.25, 0.0], [-4.007, 4.25, 0.0], [0.0, 4.25, 0.0], [-6.011, 2.834, 0.0], [-2.004, 2.834, 0.0], [-10.018, 2.834, 0.0], [-6.011, 1.417, 2.004], [-2.004, 1.417, 2.004], [-10.018, 1.417, 2.004], [-4.007, 0.0, 2.004], [0.0, 0.0, 2.004], [-8.014, 0.0, 2.004], [-4.007, 4.25, 4.007], [0.0, 4.25, 4.007], [-8.014, 4.25, 4.007], [-2.004, 2.834, 4.007], [-10.018, 2.834, 4.007], [-6.011, 2.834, 4.007], [-2.004, 1.417, 6.011], [-10.018, 1.417, 6.011], [-6.011, 1.417, 6.011], [0.0, 0.0, 6.011], [-8.014, 0.0, 6.011], [-4.007, 0.0, 6.011], [-0.011, 4.181, 7.937], [-3.995, 4.184, 7.939], [-8.014, 4.255, 8.068], [-10.02, 2.808, 8.042], [-6.006, 2.809, 8.041], [-2.004, 2.774, 8.037], [-0.011, 5.73, 9.736], [-3.992, 5.732, 9.74], [-8.006, 0.204, 9.9], [-2.001, 1.373, 10.136], [-10.135, 1.486, 10.154], [-5.887, 1.493, 10.154], [-0.416, 3.991, 11.64], [-3.58, 3.997, 11.651], [-6.565, 4.339, 11.815], [-9.439, 4.327, 11.801], [-2.0, 2.397, 12.658], [-5.201, 2.505, 12.78], [-10.814, 2.505, 12.764], [-1.994, 5.495, 12.879], [-11.101, 5.658, 12.974], [-4.905, 5.661, 13.0], [-8.007, 0.206, 13.101], [-8.001, 2.83, 13.13], [-0.482, 4.059, 14.296], [-3.51, 4.057, 14.314], [-9.506, 4.208, 14.454], [-6.495, 4.206, 14.473], [-3.487, 1.267, 14.414], [-0.501, 1.266, 14.394], [-9.513, 1.365, 14.564], [-6.488, 1.362, 14.582], [-1.998, 2.659, 15.835], [-1.995, 5.46, 15.875], [-11.009, 2.731, 15.916], [-4.997, 2.728, 15.954], [-11.033, 5.528, 15.923], [-4.971, 5.526, 15.957], [-7.996, 5.616, 16.039], [-7.995, 2.821, 16.046], [-0.498, 4.097, 17.435], [-9.502, 4.167, 17.538], [-6.478, 4.166, 17.577], [-3.494, 4.092, 17.47], [-0.499, 1.275, 17.437], [-9.502, 1.336, 17.547], [-6.48, 1.333, 17.587], [-3.495, 1.269, 17.478], [-2.005, 2.684, 18.971], [-10.997, 2.722, 18.998], [-7.978, 2.759, 19.111], [-4.991, 2.716, 19.09], [-2.006, 5.524, 18.961], [-10.998, 5.563, 18.986], [-7.979, 5.593, 19.108], [-4.99, 5.548, 19.081], [-3.515, 1.276, 20.583], [-0.485, 1.291, 20.479], [-9.478, 1.328, 20.596], [-6.484, 1.324, 20.682], [-3.513, 4.127, 20.562], [-0.486, 4.138, 20.432], [-9.47, 4.172, 20.573], [-6.474, 4.172, 20.668]]}, "structure_relaxed_in_r2scan": {"lattice_angstrom": [[0.0, 5.667, 0.0], [-12.022, 0.0, 0.0], [5.33, -2.652, 38.019]], "species": ["V", "V", "V", "V", "V", "V", "V", "V", "V", "V", "V", "V", "V", "V", "V", "V", "Se", "V", "V", "V", "V", "V", "V", "V", "Se", "Se", "Se", "Se", "Se", "Se", "Zn", "Zn", "Zn", "Zn", "Zn", "Zn", "Se", "Se", "Se", "Se", "Se", "Se", "Zn", "Zn", "Zn", "Se", "Se", "Se", "Zn", "Zn", "Zn", "Se", "Se", "Se", "Zn", "Zn", "Zn", "Se", "Se", "Se", "Zn", "Zn", "Zn", "Se", "Se", "Se", "Zn", "Zn", "Zn", "Se", "Se", "Se", "Zn", "Zn", "Zn", "Se", "Se", "Se", "Zn", "Zn", "Zn", "Se", "Se", "Se", "Zn", "Zn", "Zn", "Zn", "Zn", "Zn", "Se", "Se", "Se", "Se", "Se", "Se", "Se", "V", "V", "V", "V", "V", "V", "V", "V", "V", "V", "V", "V", "V", "V", "V", "V", "V", "V", "V", "V", "V", "V", "V", "V", "V", "V", "V", "V", "V", "V", "V", "V", "V", "V", "V", "V", "V", "V", "V", "V", "V", "V", "V", "V", "V", "V", "V", "V"], "cartesian_positions_angstrom": [[-7.419, 5.294, -16.065], [-4.251, 5.305, -16.004], [-4.252, 2.567, -16.038], [-7.386, 2.514, -16.026], [-1.226, 5.411, -15.791], [-10.338, 5.36, -15.757], [-1.274, 2.624, -15.767], [-10.329, 2.581, -15.743], [-5.846, 1.098, -14.798], [-2.765, 1.159, -14.452], [-5.852, 3.97, -14.543], [-8.754, 1.159, -14.391], [-11.783, 1.249, -14.251], [-8.774, 3.941, -14.315], [-2.839, 4.04, -14.277], [-11.819, 4.044, -14.2], [-4.456, 2.422, -13.256], [-7.133, 5.507, -13.155], [-4.527, 5.661, -13.041], [-1.308, 5.654, -12.866], [-10.16, 5.565, -12.838], [-6.92, 2.411, -12.897], [-1.416, 2.585, -12.702], [-10.178, 2.492, -12.679], [-8.375, 3.996, -11.674], [-11.777, 4.076, -11.588], [-3.039, 4.386, -11.614], [-6.045, 1.425, -10.254], [-10.008, 1.395, -10.128], [-1.874, 1.557, -10.091], [-3.932, 0.238, -9.837], [-8.006, 5.733, -9.833], [0.01, 5.785, -9.727], [-5.997, 2.768, -8.103], [-9.992, 2.785, -8.062], [-1.988, 2.869, -8.018], [-4.019, 4.261, -8.018], [-7.992, 4.198, -7.968], [-11.982, 4.21, -7.92], [-2.004, 1.417, -6.011], [-10.018, 1.417, -6.011], [-6.011, 1.417, -6.011], [0.0, 0.0, -6.011], [-8.014, 0.0, -6.011], [-4.007, 0.0, -6.011], [0.0, 4.25, -4.007], [-8.014, 4.25, -4.007], [-4.007, 4.25, -4.007], [-10.018, 2.834, -4.007], [-6.011, 2.834, -4.007], [-2.004, 2.834, -4.007], [-10.018, 1.417, -2.004], [-6.011, 1.417, -2.004], [-2.004, 1.417, -2.004], [-8.014, 0.0, -2.004], [-4.007, 0.0, -2.004], [0.0, 0.0, -2.004], [-8.014, 4.25, 0.0], [-4.007, 4.25, 0.0], [0.0, 4.25, 0.0], [-6.011, 2.834, 0.0], [-2.004, 2.834, 0.0], [-10.018, 2.834, 0.0], [-6.011, 1.417, 2.004], [-2.004, 1.417, 2.004], [-10.018, 1.417, 2.004], [-4.007, 0.0, 2.004], [0.0, 0.0, 2.004], [-8.014, 0.0, 2.004], [-4.007, 4.25, 4.007], [0.0, 4.25, 4.007], [-8.014, 4.25, 4.007], [-2.004, 2.834, 4.007], [-10.018, 2.834, 4.007], [-6.011, 2.834, 4.007], [-2.004, 1.417, 6.011], [-10.018, 1.417, 6.011], [-6.011, 1.417, 6.011], [0.0, 0.0, 6.011], [-8.014, 0.0, 6.011], [-4.007, 0.0, 6.011], [-0.022, 4.19, 7.922], [-4.006, 4.186, 7.925], [-8.025, 4.238, 8.028], [-10.033, 2.808, 8.06], [-6.017, 2.799, 8.062], [-2.014, 2.781, 8.061], [-0.042, 5.76, 9.728], [-4.005, 5.75, 9.739], [-8.044, 0.194, 9.853], [-2.023, 1.414, 10.13], [-10.136, 1.47, 10.115], [-5.945, 1.452, 10.098], [-0.415, 4.095, 11.654], [-3.568, 4.102, 11.687], [-6.546, 4.27, 11.901], [-9.408, 4.287, 11.84], [-1.988, 2.495, 12.768], [-5.066, 2.612, 13.007], [-10.9, 2.608, 12.917], [-1.983, 5.603, 12.908], [-11.024, 5.71, 13.026], [-4.955, 5.703, 13.104], [-7.989, 0.17, 13.226], [-7.998, 2.794, 13.228], [-0.475, 4.111, 14.341], [-3.504, 4.108, 14.395], [-9.495, 4.238, 14.539], [-6.493, 4.23, 14.593], [-3.477, 1.303, 14.472], [-0.497, 1.311, 14.415], [-9.517, 1.398, 14.617], [-6.478, 1.388, 14.674], [-1.981, 2.687, 15.873], [-1.985, 5.457, 15.867], [-11.032, 2.776, 15.938], [-4.974, 2.769, 16.025], [-11.043, 5.549, 15.947], [-4.96, 5.534, 16.036], [-8.003, 5.633, 16.124], [-8.004, 2.864, 16.128], [-0.498, 4.079, 17.429], [-9.515, 4.192, 17.591], [-6.475, 4.182, 17.655], [-3.466, 4.06, 17.509], [-0.497, 1.235, 17.428], [-9.543, 1.359, 17.601], [-6.471, 1.355, 17.673], [-3.456, 1.238, 17.517], [-1.985, 2.604, 18.959], [-10.985, 2.687, 18.999], [-7.981, 2.771, 19.182], [-4.984, 2.69, 19.141], [-1.992, 5.457, 18.942], [-10.985, 5.525, 18.966], [-7.976, 5.598, 19.183], [-4.984, 5.526, 19.139], [-3.521, 1.224, 20.576], [-0.476, 1.218, 20.439], [-9.464, 1.315, 20.598], [-6.492, 1.327, 20.732], [-3.54, 4.076, 20.544], [-0.477, 4.055, 20.385], [-9.431, 4.144, 20.589], [-6.474, 4.172, 20.737]]}}, {"contact_face": "(110)", "contact_strains_percent": [-5.0, -5.0], "area_angstrom2": 45.4, "formula": "Se30V48Zn22", "electron_barrier_eV": 0.73, "hole_barrier_eV": 1.56, "interface_energy_J_per_m2": 0.31, "rough_electron_barriers_at_the_semiconductors_upper_and_lower_faces_from_the_field_in_its_middle_eV": [0.34, 1.12], "k_mesh": [4, 4, 1], "largest_force_eV_per_angstrom": 0.083, "relaxation_settled": true, "thickest_mixed_layer_angstrom": 0.1, "contact_atoms": 48, "contact_atoms_over_3.6_angstrom_from_the_semiconductors": 32, "structure_from_the_learned_potential": {"lattice_angstrom": [[4.007, 5.667, 0.0], [-4.007, 5.667, 0.0], [1.404, 1.424, 41.391]], "species": ["V", "V", "V", "V", "V", "V", "V", "V", "V", "V", "V", "V", "V", "V", "V", "V", "Se", "Se", "Se", "Se", "Se", "Se", "Zn", "Zn", "Zn", "Zn", "Se", "Se", "Se", "Se", "Zn", "Zn", "Se", "Se", "Zn", "Zn", "Se", "Se", "Zn", "Zn", "Se", "Se", "Zn", "Zn", "Se", "Se", "Zn", "Zn", "Se", "Se", "Zn", "Zn", "Se", "Se", "Zn", "Zn", "Se", "Se", "Zn", "Zn", "Zn", "Zn", "Se", "Se", "Se", "Se", "V", "Se", "Se", "V", "V", "V", "V", "V", "V", "V", "V", "V", "V", "V", "V", "V", "V", "V", "V", "V", "V", "V", "V", "V", "V", "V", "V", "V", "V", "V", "V", "V", "V", "V"], "cartesian_positions_angstrom": [[-1.924, 4.198, -17.427], [2.084, 4.198, -17.426], [0.075, 8.444, -17.425], [0.074, 2.777, -17.427], [2.084, 7.023, -17.422], [-1.924, 7.023, -17.422], [0.081, 5.612, -17.408], [0.081, 11.278, -17.41], [0.083, 9.865, -15.206], [0.083, 4.198, -15.207], [0.083, 7.034, -15.196], [0.082, 1.366, -15.198], [2.054, 8.451, -15.168], [-1.954, 8.451, -15.167], [-1.897, 5.615, -15.096], [2.11, 5.615, -15.095], [-0.422, 2.787, -13.276], [-0.423, 8.454, -13.275], [0.467, 5.612, -13.254], [-3.541, 5.612, -13.254], [-2.002, 7.182, -10.144], [2.005, 7.18, -10.141], [0.001, 6.034, -9.58], [0.002, 0.367, -9.58], [-1.997, 8.465, -8.073], [2.01, 8.466, -8.072], [0.004, 9.894, -8.007], [0.006, 4.227, -8.007], [-2.004, 7.084, -6.011], [2.004, 7.084, -6.011], [0.0, 0.0, -6.011], [0.0, 5.667, -6.011], [0.0, 9.918, -4.007], [0.0, 4.25, -4.007], [-2.004, 8.501, -4.007], [-2.004, 2.834, -4.007], [-2.004, 7.084, -2.004], [2.004, 7.084, -2.004], [0.0, 0.0, -2.004], [0.0, 5.667, -2.004], [0.0, 9.918, 0.0], [0.0, 4.25, 0.0], [-2.004, 8.501, 0.0], [-2.004, 2.834, 0.0], [-2.004, 7.084, 2.004], [2.004, 7.084, 2.004], [0.0, 0.0, 2.004], [0.0, 5.667, 2.004], [0.0, 9.918, 4.007], [0.0, 4.25, 4.007], [2.004, 2.834, 4.007], [-2.004, 2.834, 4.007], [-2.004, 7.084, 6.011], [2.004, 7.084, 6.011], [0.0, 0.0, 6.011], [0.0, 5.667, 6.011], [-0.003, 9.886, 8.007], [0.005, 4.214, 8.009], [-1.998, 8.458, 8.027], [2.003, 8.476, 8.074], [0.017, 0.342, 9.576], [-0.034, 5.971, 9.612], [-2.005, 7.193, 10.092], [1.992, 7.124, 10.202], [-1.213, 3.955, 12.848], [2.012, 4.715, 12.894], [2.154, 7.235, 13.064], [-3.473, 6.637, 13.142], [-0.344, 7.332, 13.2], [0.303, 5.072, 14.642], [-2.57, 4.186, 14.849], [-0.307, 2.612, 14.879], [-1.404, 9.031, 14.865], [-1.962, 6.622, 14.994], [3.151, 5.683, 14.958], [0.987, 7.475, 15.229], [-0.562, 4.311, 17.062], [1.396, 2.806, 17.125], [1.513, 5.555, 17.112], [-0.56, 7.057, 17.169], [-0.548, 1.348, 17.164], [-0.465, 9.772, 17.14], [-2.597, 5.62, 17.206], [1.603, 8.496, 17.309], [1.479, 4.202, 19.41], [1.469, 7.021, 19.457], [-0.531, 8.453, 19.443], [-0.505, 2.781, 19.428], [-2.519, 4.205, 19.443], [3.469, 5.614, 19.428], [-0.518, 5.611, 19.418], [-2.519, 7.034, 19.43], [1.482, 5.615, 21.694], [1.486, 8.448, 21.704], [-0.524, 9.864, 21.702], [-0.522, 4.203, 21.699], [-2.528, 5.616, 21.697], [-0.522, 1.364, 21.706], [-0.523, 7.033, 21.701], [1.476, 2.783, 21.691]]}, "structure_relaxed_in_r2scan": {"lattice_angstrom": [[4.007, 5.667, 0.0], [-4.007, 5.667, 0.0], [1.411, 1.441, 41.375]], "species": ["V", "V", "V", "V", "V", "V", "V", "V", "V", "V", "V", "V", "V", "V", "V", "V", "Se", "Se", "Se", "Se", "Se", "Se", "Zn", "Zn", "Zn", "Zn", "Se", "Se", "Se", "Se", "Zn", "Zn", "Se", "Se", "Zn", "Zn", "Se", "Se", "Zn", "Zn", "Se", "Se", "Zn", "Zn", "Se", "Se", "Zn", "Zn", "Se", "Se", "Zn", "Zn", "Se", "Se", "Zn", "Zn", "Se", "Se", "Zn", "Zn", "Zn", "Zn", "Se", "Se", "Se", "Se", "V", "Se", "Se", "V", "V", "V", "V", "V", "V", "V", "V", "V", "V", "V", "V", "V", "V", "V", "V", "V", "V", "V", "V", "V", "V", "V", "V", "V", "V", "V", "V", "V", "V", "V"], "cartesian_positions_angstrom": [[-1.928, 4.198, -17.492], [2.078, 4.202, -17.469], [0.086, 8.445, -17.389], [0.08, 2.784, -17.43], [2.079, 7.021, -17.476], [-1.933, 7.04, -17.478], [0.052, 5.616, -17.392], [0.063, 11.283, -17.41], [0.078, 9.855, -15.203], [0.068, 4.2, -15.21], [0.07, 7.032, -15.178], [0.07, 1.363, -15.201], [2.038, 8.438, -15.238], [-1.974, 8.448, -15.219], [-1.89, 5.619, -15.215], [2.119, 5.605, -15.205], [-0.49, 2.79, -13.296], [-0.509, 8.455, -13.278], [0.618, 5.603, -13.272], [-3.398, 5.606, -13.285], [-2.009, 7.18, -10.133], [2.0, 7.182, -10.134], [-0.004, 6.033, -9.567], [-0.004, 0.365, -9.565], [-2.001, 8.461, -8.081], [2.007, 8.462, -8.081], [0.001, 9.89, -7.987], [0.002, 4.224, -7.988], [-2.004, 7.084, -6.011], [2.004, 7.084, -6.011], [0.0, 0.0, -6.011], [0.0, 5.667, -6.011], [0.0, 9.918, -4.007], [0.0, 4.25, -4.007], [-2.004, 8.501, -4.007], [-2.004, 2.834, -4.007], [-2.004, 7.084, -2.004], [2.004, 7.084, -2.004], [0.0, 0.0, -2.004], [0.0, 5.667, -2.004], [0.0, 9.918, 0.0], [0.0, 4.25, 0.0], [-2.004, 8.501, 0.0], [-2.004, 2.834, 0.0], [-2.004, 7.084, 2.004], [2.004, 7.084, 2.004], [0.0, 0.0, 2.004], [0.0, 5.667, 2.004], [0.0, 9.918, 4.007], [0.0, 4.25, 4.007], [2.004, 2.834, 4.007], [-2.004, 2.834, 4.007], [-2.004, 7.084, 6.011], [2.004, 7.084, 6.011], [0.0, 0.0, 6.011], [0.0, 5.667, 6.011], [-0.003, 9.877, 7.991], [-0.002, 4.209, 7.993], [-2.004, 8.45, 8.048], [2.002, 8.461, 8.09], [0.013, 0.326, 9.577], [-0.036, 5.975, 9.599], [-2.012, 7.186, 10.099], [1.992, 7.118, 10.172], [-1.17, 3.857, 12.898], [2.063, 4.645, 12.874], [2.177, 7.146, 13.12], [-3.442, 6.548, 13.203], [-0.321, 7.278, 13.213], [0.351, 4.99, 14.649], [-2.549, 4.158, 14.882], [-0.282, 2.581, 14.936], [-1.417, 8.949, 14.844], [-1.926, 6.594, 15.048], [3.12, 5.648, 14.993], [1.029, 7.443, 15.247], [-0.65, 4.386, 17.036], [1.381, 2.896, 17.033], [1.501, 5.554, 17.097], [-0.561, 7.089, 17.165], [-0.591, 1.367, 17.21], [-0.438, 9.8, 17.133], [-2.627, 5.707, 17.25], [1.584, 8.529, 17.356], [1.455, 4.241, 19.348], [1.463, 7.053, 19.456], [-0.532, 8.495, 19.451], [-0.505, 2.814, 19.43], [-2.534, 4.248, 19.459], [3.469, 5.656, 19.454], [-0.518, 5.674, 19.414], [-2.516, 7.09, 19.407], [1.475, 5.647, 21.67], [1.487, 8.49, 21.717], [-0.526, 9.896, 21.697], [-0.518, 4.229, 21.674], [-2.522, 5.635, 21.692], [-0.517, 1.394, 21.711], [-0.526, 7.07, 21.678], [1.469, 2.82, 21.644]]}}, {"contact_face": "(211)", "contact_strains_percent": [4.8, -0.5], "area_angstrom2": 90.8, "formula": "Se53V87Zn47", "electron_barrier_eV": 0.35, "hole_barrier_eV": 1.95, "interface_energy_J_per_m2": 0.85, "rough_electron_barriers_at_the_semiconductors_upper_and_lower_faces_from_the_field_in_its_middle_eV": [0.48, 0.21], "depth_of_the_deepest_atom_whose_bonding_differs_from_the_bulks_angstrom": 4.5, "k_mesh": [4, 2, 1], "largest_force_eV_per_angstrom": 0.067, "relaxation_settled": true, "thickest_mixed_layer_angstrom": 0.4, "contact_atoms": 87, "contact_atoms_over_3.6_angstrom_from_the_semiconductors": 54, "structure_from_the_learned_potential": {"lattice_angstrom": [[4.007, 5.667, 0.0], [-12.022, 5.667, 0.0], [-4.694, 2.011, 38.844]], "species": ["V", "V", "V", "V", "V", "V", "V", "V", "V", "V", "V", "V", "V", "V", "V", "V", "Se", "V", "V", "V", "V", "V", "V", "V", "Se", "Se", "Se", "Se", "Zn", "Se", "Zn", "Se", "Zn", "Se", "Zn", "Zn", "Zn", "Se", "Se", "Zn", "Se", "Se", "Zn", "Se", "Se", "Se", "Se", "Zn", "Zn", "Zn", "Zn", "Se", "Se", "Se", "Se", "Zn", "Zn", "Zn", "Zn", "Se", "Se", "Se", "Se", "Zn", "Zn", "Zn", "Zn", "Se", "Se", "Se", "Se", "Zn", "Zn", "Zn", "Zn", "Se", "Se", "Se", "Se", "Zn", "Zn", "Zn", "Zn", "Se", "Se", "Se", "Se", "Zn", "Zn", "Zn", "Zn", "Se", "Se", "Se", "Se", "Zn", "Zn", "Zn", "Zn", "Se", "Se", "Se", "Se", "Zn", "Zn", "Zn", "Zn", "Zn", "Zn", "Zn", "Zn", "Se", "Se", "Se", "Se", "Se", "Zn", "Se", "Zn", "Zn", "Se", "Se", "Se", "V", "V", "V", "V", "V", "V", "V", "V", "V", "V", "V", "V", "V", "V", "V", "V", "V", "V", "V", "V", "V", "V", "V", "V", "V", "V", "V", "V", "V", "V", "V", "V", "V", "V", "V", "V", "V", "V", "V", "V", "V", "V", "V", "V", "V", "V", "V", "V", "V", "V", "V", "V", "V", "V", "V", "V", "V", "V", "V", "V", "V", "V", "V", "V"], "cartesian_positions_angstrom": [[-4.254, 4.375, -15.284], [-1.672, 5.107, -15.112], [-6.708, 3.707, -15.086], [-7.682, 7.926, -15.066], [-0.642, 0.864, -15.047], [-5.191, 8.632, -15.04], [0.836, 5.864, -15.025], [-10.168, 7.225, -15.03], [-9.06, 9.845, -14.024], [0.576, 3.445, -13.962], [-2.982, 6.993, -13.942], [-5.476, 6.265, -13.878], [-0.443, 7.73, -13.879], [-8.043, 5.546, -13.862], [-1.986, 2.719, -13.907], [-6.514, 10.497, -13.881], [-3.427, 4.65, -13.017], [-0.836, 5.372, -12.781], [-5.835, 3.927, -12.72], [-4.244, 8.72, -12.691], [-9.343, 7.482, -12.7], [1.632, 6.154, -12.59], [-6.755, 8.16, -12.635], [0.306, 1.065, -12.63], [-8.313, 9.964, -11.776], [-6.885, 5.904, -11.709], [-1.909, 7.387, -11.729], [-0.72, 3.112, -11.844], [-9.494, 5.046, -11.495], [-5.382, 8.471, -10.506], [-4.856, 4.256, -10.404], [-2.31, 1.214, -9.914], [0.036, 5.17, -10.301], [-10.206, 7.058, -10.231], [3.809, 5.778, -9.672], [-2.073, 2.762, -8.013], [-10.076, 8.464, -8.021], [-3.992, 4.293, -8.106], [-0.1, 4.173, -8.059], [-5.811, 8.687, -7.909], [-7.923, 4.507, -8.088], [-8.016, 9.814, -7.945], [-6.067, 3.248, -7.488], [-6.011, 7.084, -6.011], [-2.004, 7.084, -6.011], [-10.018, 7.084, -6.011], [-2.004, 1.417, -6.011], [-8.014, 5.667, -6.011], [-4.007, 5.667, -6.011], [-8.014, 11.334, -6.011], [0.0, 5.667, -6.011], [-8.014, 4.25, -4.007], [-4.007, 4.25, -4.007], [-8.014, 9.918, -4.007], [0.0, 4.25, -4.007], [-6.011, 8.501, -4.007], [-2.004, 8.501, -4.007], [-10.018, 8.501, -4.007], [-2.004, 2.834, -4.007], [-6.011, 7.084, -2.004], [-2.004, 7.084, -2.004], [-10.018, 7.084, -2.004], [-2.004, 1.417, -2.004], [-8.014, 5.667, -2.004], [-4.007, 5.667, -2.004], [0.0, 0.0, -2.004], [0.0, 5.667, -2.004], [-8.014, 4.25, 0.0], [-4.007, 4.25, 0.0], [-8.014, 9.918, 0.0], [0.0, 4.25, 0.0], [-6.011, 8.501, 0.0], [-2.004, 8.501, 0.0], [-10.018, 8.501, 0.0], [-2.004, 2.834, 0.0], [-6.011, 7.084, 2.004], [-2.004, 7.084, 2.004], [-10.018, 7.084, 2.004], [-2.004, 1.417, 2.004], [-8.014, 5.667, 2.004], [-4.007, 5.667, 2.004], [-8.014, 11.334, 2.004], [0.0, 5.667, 2.004], [-8.014, 4.25, 4.007], [-4.007, 4.25, 4.007], [-8.014, 9.918, 4.007], [0.0, 4.25, 4.007], [-6.011, 8.501, 4.007], [-2.004, 8.501, 4.007], [2.004, 2.834, 4.007], [-2.004, 2.834, 4.007], [-6.011, 7.084, 6.011], [-2.004, 7.084, 6.011], [-10.018, 7.084, 6.011], [-2.004, 1.417, 6.011], [-8.014, 5.667, 6.011], [-4.007, 5.667, 6.011], [-8.014, 11.334, 6.011], [0.0, 5.667, 6.011], [-8.028, 9.856, 7.989], [-0.004, 4.203, 7.963], [-8.006, 4.213, 8.002], [-3.989, 4.27, 8.045], [-1.964, 8.495, 8.037], [-2.014, 2.821, 8.048], [-10.044, 8.44, 8.059], [-6.003, 8.449, 8.061], [0.019, 0.28, 9.58], [-7.99, 5.999, 9.58], [-3.993, 6.068, 9.648], [-0.041, 5.781, 9.764], [-2.017, 1.429, 10.126], [-10.03, 7.132, 10.139], [-1.957, 7.224, 10.141], [-6.022, 7.2, 10.159], [-0.03, 4.401, 11.89], [-2.29, 1.582, 12.83], [-6.107, 9.689, 12.995], [0.191, 2.039, 12.992], [-0.84, 6.728, 12.929], [-3.533, 5.811, 13.079], [-6.846, 5.224, 13.234], [-9.239, 8.614, 13.274], [1.311, 4.822, 14.024], [-8.076, 10.996, 14.077], [-4.66, 7.919, 14.118], [-7.079, 7.485, 14.195], [-1.223, 4.19, 14.071], [-9.588, 6.254, 14.18], [-3.715, 3.512, 14.084], [-2.184, 8.656, 14.209], [-5.047, 5.486, 15.197], [-1.436, 1.793, 15.205], [1.044, 2.539, 15.334], [-2.451, 6.137, 15.271], [0.056, 6.801, 15.275], [-5.93, 9.693, 15.504], [-7.511, 4.769, 15.54], [-8.524, 8.982, 15.601], [-2.835, 3.73, 16.367], [-0.335, 4.396, 16.404], [-11.35, 5.858, 16.487], [-6.287, 7.307, 16.525], [2.143, 5.162, 16.473], [-5.322, 3.05, 16.424], [-3.794, 7.95, 16.49], [-8.828, 6.58, 16.561], [-1.646, 6.284, 17.673], [-4.152, 5.595, 17.666], [0.838, 6.998, 17.65], [-7.656, 9.163, 17.866], [-6.626, 4.899, 17.786], [-10.237, 8.412, 17.758], [-5.134, 9.861, 17.842], [-0.708, 2.03, 17.674], [-2.023, 3.902, 18.856], [-4.495, 3.189, 18.856], [0.456, 4.617, 18.882], [-8.015, 6.755, 18.964], [-2.98, 8.149, 18.915], [-10.562, 6.054, 18.961], [-5.483, 7.444, 18.942], [2.955, 5.335, 18.932], [-2.378, 1.52, 20.099], [-0.843, 6.475, 20.106], [0.103, 2.237, 20.121], [-8.336, 4.35, 20.157], [-3.325, 5.767, 20.099], [-6.866, 9.312, 20.152], [-5.816, 5.059, 20.122], [-9.407, 8.612, 20.145], [1.288, 4.8, 21.351], [-1.186, 4.086, 21.326], [-8.247, 11.177, 21.345], [-4.652, 7.638, 21.339], [-3.673, 3.39, 21.333], [-7.18, 6.931, 21.337], [-2.156, 8.348, 21.334], [-9.747, 6.213, 21.285], [0.947, 2.418, 22.547], [-1.533, 1.711, 22.551], [-8.559, 8.801, 22.506], [-5.016, 5.258, 22.534], [-0.015, 6.674, 22.53], [-7.515, 4.528, 22.524], [-2.526, 5.962, 22.487], [-6.031, 9.488, 22.53]]}, "structure_relaxed_in_r2scan": {"lattice_angstrom": [[4.007, 5.667, 0.0], [-12.022, 5.667, 0.0], [-4.788, 1.951, 38.693]], "species": ["V", "V", "V", "V", "V", "V", "V", "V", "V", "V", "V", "V", "V", "V", "V", "V", "Se", "V", "V", "V", "V", "V", "V", "V", "Se", "Se", "Se", "Se", "Zn", "Se", "Zn", "Se", "Zn", "Se", "Zn", "Zn", "Zn", "Se", "Se", "Zn", "Se", "Se", "Zn", "Se", "Se", "Se", "Se", "Zn", "Zn", "Zn", "Zn", "Se", "Se", "Se", "Se", "Zn", "Zn", "Zn", "Zn", "Se", "Se", "Se", "Se", "Zn", "Zn", "Zn", "Zn", "Se", "Se", "Se", "Se", "Zn", "Zn", "Zn", "Zn", "Se", "Se", "Se", "Se", "Zn", "Zn", "Zn", "Zn", "Se", "Se", "Se", "Se", "Zn", "Zn", "Zn", "Zn", "Se", "Se", "Se", "Se", "Zn", "Zn", "Zn", "Zn", "Se", "Se", "Se", "Se", "Zn", "Zn", "Zn", "Zn", "Zn", "Zn", "Zn", "Zn", "Se", "Se", "Se", "Se", "Se", "Zn", "Se", "Zn", "Zn", "Se", "Se", "Se", "V", "V", "V", "V", "V", "V", "V", "V", "V", "V", "V", "V", "V", "V", "V", "V", "V", "V", "V", "V", "V", "V", "V", "V", "V", "V", "V", "V", "V", "V", "V", "V", "V", "V", "V", "V", "V", "V", "V", "V", "V", "V", "V", "V", "V", "V", "V", "V", "V", "V", "V", "V", "V", "V", "V", "V", "V", "V", "V", "V", "V", "V", "V", "V"], "cartesian_positions_angstrom": [[-4.236, 4.37, -15.276], [-1.634, 5.106, -15.144], [-6.716, 3.695, -15.069], [-7.675, 7.905, -14.998], [-0.615, 0.846, -15.077], [-5.197, 8.622, -14.988], [0.886, 5.838, -15.09], [-10.142, 7.19, -14.986], [-9.059, 9.824, -14.016], [0.608, 3.463, -13.965], [-3.0, 6.98, -13.95], [-5.476, 6.278, -13.831], [-0.421, 7.695, -13.881], [-8.054, 5.549, -13.815], [-1.96, 2.704, -13.941], [-6.505, 10.478, -13.792], [-3.419, 4.641, -12.985], [-0.813, 5.379, -12.812], [-5.838, 3.911, -12.757], [-4.266, 8.651, -12.66], [-9.431, 7.473, -12.668], [1.559, 6.117, -12.64], [-6.73, 8.144, -12.581], [0.278, 1.064, -12.64], [-8.299, 9.939, -11.746], [-6.886, 5.861, -11.66], [-1.941, 7.393, -11.714], [-0.692, 3.132, -11.856], [-9.44, 5.005, -11.427], [-5.358, 8.4, -10.439], [-4.842, 4.299, -10.455], [-2.306, 1.227, -9.91], [-0.023, 5.257, -10.326], [-10.213, 7.016, -10.173], [3.789, 5.761, -9.669], [-2.074, 2.768, -8.034], [-10.105, 8.452, -8.06], [-3.991, 4.314, -8.123], [-0.104, 4.204, -8.065], [-5.832, 8.684, -7.936], [-7.933, 4.503, -8.067], [-8.038, 9.804, -7.918], [-6.055, 3.25, -7.512], [-6.011, 7.084, -6.011], [-2.004, 7.084, -6.011], [-10.018, 7.084, -6.011], [-2.004, 1.417, -6.011], [-8.014, 5.667, -6.011], [-4.007, 5.667, -6.011], [-8.014, 11.334, -6.011], [0.0, 5.667, -6.011], [-8.014, 4.25, -4.007], [-4.007, 4.25, -4.007], [-8.014, 9.918, -4.007], [0.0, 4.25, -4.007], [-6.011, 8.501, -4.007], [-2.004, 8.501, -4.007], [-10.018, 8.501, -4.007], [-2.004, 2.834, -4.007], [-6.011, 7.084, -2.004], [-2.004, 7.084, -2.004], [-10.018, 7.084, -2.004], [-2.004, 1.417, -2.004], [-8.014, 5.667, -2.004], [-4.007, 5.667, -2.004], [0.0, 0.0, -2.004], [0.0, 5.667, -2.004], [-8.014, 4.25, 0.0], [-4.007, 4.25, 0.0], [-8.014, 9.918, 0.0], [0.0, 4.25, 0.0], [-6.011, 8.501, 0.0], [-2.004, 8.501, 0.0], [-10.018, 8.501, 0.0], [-2.004, 2.834, 0.0], [-6.011, 7.084, 2.004], [-2.004, 7.084, 2.004], [-10.018, 7.084, 2.004], [-2.004, 1.417, 2.004], [-8.014, 5.667, 2.004], [-4.007, 5.667, 2.004], [-8.014, 11.334, 2.004], [0.0, 5.667, 2.004], [-8.014, 4.25, 4.007], [-4.007, 4.25, 4.007], [-8.014, 9.918, 4.007], [0.0, 4.25, 4.007], [-6.011, 8.501, 4.007], [-2.004, 8.501, 4.007], [2.004, 2.834, 4.007], [-2.004, 2.834, 4.007], [-6.011, 7.084, 6.011], [-2.004, 7.084, 6.011], [-10.018, 7.084, 6.011], [-2.004, 1.417, 6.011], [-8.014, 5.667, 6.011], [-4.007, 5.667, 6.011], [-8.014, 11.334, 6.011], [0.0, 5.667, 6.011], [-8.033, 9.865, 7.984], [-0.004, 4.221, 7.966], [-8.01, 4.206, 7.982], [-3.996, 4.264, 8.026], [-1.967, 8.481, 8.065], [-2.011, 2.825, 8.067], [-10.051, 8.446, 8.081], [-6.011, 8.45, 8.08], [-0.005, 0.31, 9.576], [-8.002, 5.997, 9.564], [-4.0, 6.058, 9.649], [-0.041, 5.773, 9.817], [-2.032, 1.459, 10.118], [-10.03, 7.125, 10.131], [-1.969, 7.213, 10.139], [-6.031, 7.189, 10.147], [0.038, 4.399, 11.893], [-2.256, 1.622, 12.823], [-6.029, 9.68, 13.052], [0.202, 2.026, 13.037], [-0.799, 6.772, 12.907], [-3.526, 5.866, 13.151], [-6.821, 5.21, 13.313], [-9.215, 8.591, 13.334], [1.333, 4.847, 14.065], [-8.015, 10.921, 14.177], [-4.616, 7.974, 14.258], [-7.016, 7.482, 14.289], [-1.152, 4.232, 14.103], [-9.523, 6.242, 14.306], [-3.648, 3.546, 14.169], [-2.068, 8.653, 14.343], [-5.017, 5.536, 15.284], [-1.436, 1.808, 15.205], [1.044, 2.539, 15.376], [-2.393, 6.174, 15.33], [0.103, 6.813, 15.241], [-5.929, 9.742, 15.606], [-7.505, 4.824, 15.637], [-8.517, 9.005, 15.677], [-2.785, 3.759, 16.376], [-0.302, 4.431, 16.39], [-11.381, 5.89, 16.571], [-6.266, 7.358, 16.617], [2.141, 5.188, 16.498], [-5.261, 3.097, 16.436], [-3.756, 8.027, 16.551], [-8.827, 6.614, 16.671], [-1.586, 6.319, 17.663], [-4.061, 5.651, 17.678], [0.86, 7.006, 17.622], [-7.664, 9.192, 17.938], [-6.568, 4.973, 17.825], [-10.26, 8.447, 17.792], [-5.114, 9.908, 17.914], [-0.717, 2.041, 17.678], [-2.024, 3.898, 18.815], [-4.458, 3.211, 18.787], [0.408, 4.602, 18.85], [-8.014, 6.778, 19.0], [-2.924, 8.181, 18.889], [-10.611, 6.065, 19.005], [-5.431, 7.467, 18.944], [2.882, 5.337, 18.949], [-2.427, 1.484, 20.057], [-0.838, 6.447, 20.023], [0.01, 2.21, 20.116], [-8.331, 4.342, 20.093], [-3.297, 5.747, 20.024], [-6.911, 9.293, 20.147], [-5.781, 5.053, 20.056], [-9.501, 8.588, 20.115], [1.202, 4.725, 21.332], [-1.223, 4.012, 21.274], [-8.361, 11.124, 21.299], [-4.667, 7.595, 21.248], [-3.669, 3.322, 21.262], [-7.23, 6.886, 21.253], [-2.142, 8.301, 21.211], [-9.833, 6.162, 21.231], [0.842, 2.345, 22.483], [-1.628, 1.624, 22.507], [-8.651, 8.736, 22.405], [-5.044, 5.174, 22.394], [-0.083, 6.578, 22.456], [-7.564, 4.462, 22.382], [-2.545, 5.872, 22.365], [-6.099, 9.422, 22.423]]}}, {"contact_face": "(110)", "contact_strains_percent": [6.5, -3.1], "area_angstrom2": 90.8, "formula": "Se59V98Zn52", "electron_barrier_eV": 0.52, "hole_barrier_eV": 1.77, "interface_energy_J_per_m2": 0.7, "rough_electron_barriers_at_the_semiconductors_upper_and_lower_faces_from_the_field_in_its_middle_eV": [0.38, 0.66], "k_mesh": [4, 4, 1], "largest_force_eV_per_angstrom": 0.071, "relaxation_settled": true, "thickest_mixed_layer_angstrom": 0.0, "contact_atoms": 98, "contact_atoms_over_3.6_angstrom_from_the_semiconductors": 70, "structure_from_the_learned_potential": {"lattice_angstrom": [[8.015, 5.667, 0.0], [-8.015, 5.667, 0.0], [-7.096, 0.171, 43.139]], "species": ["V", "V", "V", "V", "V", "V", "V", "V", "V", "V", "V", "V", "V", "V", "V", "V", "V", "V", "V", "V", "V", "V", "V", "V", "V", "V", "V", "V", "Se", "Se", "Se", "Se", "Se", "Se", "Zn", "Zn", "Zn", "Zn", "Se", "Se", "Se", "Zn", "Se", "Se", "Se", "Se", "Zn", "Zn", "Zn", "Zn", "Zn", "Zn", "Zn", "Zn", "Se", "Se", "Se", "Se", "Se", "Se", "Se", "Se", "Zn", "Zn", "Zn", "Zn", "Se", "Se", "Se", "Se", "Zn", "Zn", "Zn", "Zn", "Se", "Se", "Se", "Se", "Zn", "Zn", "Zn", "Zn", "Se", "Se", "Se", "Se", "Zn", "Zn", "Zn", "Zn", "Se", "Se", "Se", "Se", "Zn", "Zn", "Zn", "Zn", "Se", "Se", "Se", "Se", "Zn", "Zn", "Zn", "Zn", "Se", "Se", "Se", "Se", "Zn", "Zn", "Zn", "Zn", "Se", "Se", "Se", "Se", "Zn", "Zn", "Zn", "Zn", "Zn", "Zn", "Zn", "Se", "Se", "Se", "Zn", "Se", "Zn", "Zn", "Se", "Zn", "Se", "Se", "Se", "Se", "Se", "V", "V", "V", "V", "V", "V", "V", "V", "V", "V", "V", "V", "V", "V", "V", "V", "V", "V", "V", "V", "V", "V", "V", "V", "V", "V", "V", "V", "V", "V", "V", "V", "V", "V", "V", "V", "V", "V", "V", "V", "V", "V", "V", "V", "V", "V", "V", "V", "V", "V", "V", "V", "V", "V", "V", "V", "V", "V", "V", "V", "V", "V", "V", "V", "V", "V", "V", "V", "V", "V"], "cartesian_positions_angstrom": [[0.208, 10.693, -18.437], [0.844, 3.803, -18.452], [2.498, 5.883, -18.424], [-0.903, 1.783, -18.425], [-0.349, 6.245, -18.402], [-2.035, 4.209, -18.415], [4.205, 7.908, -18.39], [5.332, 5.467, -18.398], [-4.914, 4.668, -18.359], [3.657, 3.445, -18.331], [-1.514, 8.662, -18.308], [1.335, 8.291, -18.305], [-3.208, 6.684, -18.271], [-6.033, 7.074, -18.273], [-0.48, 3.95, -16.45], [-6.437, 4.864, -16.402], [6.8, 5.254, -16.428], [1.084, 6.006, -16.376], [-1.677, 6.254, -16.369], [-2.346, 1.951, -16.391], [3.789, 5.756, -16.363], [-3.43, 4.397, -16.319], [0.52, 1.528, -16.321], [-3.009, 9.103, -16.286], [2.771, 8.228, -16.271], [2.208, 3.676, -16.25], [-0.193, 8.451, -16.156], [-4.514, 6.879, -16.043], [5.364, 5.771, -14.583], [-1.925, 3.606, -14.588], [-4.978, 4.712, -14.506], [-2.308, 7.636, -14.454], [1.35, 7.44, -14.38], [1.897, 2.144, -14.34], [0.142, 10.622, -14.261], [0.653, 4.765, -14.122], [-2.234, 8.624, -12.046], [1.344, 8.083, -12.01], [3.901, 4.374, -12.027], [-0.119, 9.95, -11.974], [-0.073, 4.212, -11.924], [1.982, 3.039, -11.757], [5.978, 7.21, -10.187], [-1.954, 7.11, -10.097], [-6.044, 7.012, -10.019], [2.071, 7.09, -10.009], [0.088, 5.64, -10.016], [4.172, 5.638, -10.01], [7.847, 5.766, -9.928], [-3.962, 5.969, -9.556], [-1.953, 2.716, -8.098], [1.984, 2.836, -8.009], [-2.019, 8.502, -8.015], [1.971, 8.529, -8.003], [-0.024, 9.92, -8.018], [-0.012, 4.249, -8.006], [3.992, 4.238, -7.999], [-3.978, 4.2, -7.989], [2.004, 7.084, -6.011], [-2.004, 7.084, -6.011], [-2.004, 1.417, -6.011], [2.004, 1.417, -6.011], [-4.007, 5.667, -6.011], [0.0, 0.0, -6.011], [0.0, 5.667, -6.011], [4.007, 5.667, -6.011], [-4.007, 4.25, -4.007], [0.0, 9.918, -4.007], [0.0, 4.25, -4.007], [4.007, 4.25, -4.007], [-2.004, 8.501, -4.007], [2.004, 2.834, -4.007], [2.004, 8.501, -4.007], [-2.004, 2.834, -4.007], [-2.004, 7.084, -2.004], [2.004, 1.417, -2.004], [2.004, 7.084, -2.004], [-2.004, 1.417, -2.004], [0.0, 0.0, -2.004], [4.007, 5.667, -2.004], [-4.007, 5.667, -2.004], [0.0, 5.667, -2.004], [0.0, 9.918, 0.0], [4.007, 4.25, 0.0], [-4.007, 4.25, 0.0], [0.0, 4.25, 0.0], [2.004, 2.834, 0.0], [-2.004, 2.834, 0.0], [-2.004, 8.501, 0.0], [2.004, 8.501, 0.0], [2.004, 1.417, 2.004], [-2.004, 1.417, 2.004], [-2.004, 7.084, 2.004], [2.004, 7.084, 2.004], [4.007, 5.667, 2.004], [0.0, 5.667, 2.004], [0.0, 0.0, 2.004], [-4.007, 5.667, 2.004], [4.007, 4.25, 4.007], [0.0, 4.25, 4.007], [0.0, 9.918, 4.007], [-4.007, 4.25, 4.007], [-2.004, 2.834, 4.007], [2.004, 8.501, 4.007], [2.004, 2.834, 4.007], [-2.004, 8.501, 4.007], [-2.004, 1.417, 6.011], [2.004, 7.084, 6.011], [2.004, 1.417, 6.011], [-2.004, 7.084, 6.011], [0.0, 5.667, 6.011], [-4.007, 5.667, 6.011], [4.007, 5.667, 6.011], [0.0, 0.0, 6.011], [-4.026, 4.237, 7.992], [4.037, 4.185, 8.004], [-0.008, 9.911, 8.064], [0.007, 4.295, 8.078], [-1.987, 2.909, 7.934], [1.978, 2.877, 7.962], [1.991, 8.498, 8.008], [-1.963, 8.416, 8.041], [-3.928, 5.981, 9.611], [4.029, 5.549, 9.984], [-0.13, 11.392, 9.99], [5.905, 7.145, 9.932], [-6.066, 7.064, 9.938], [2.117, 7.062, 10.01], [0.011, 5.763, 10.068], [-1.983, 7.176, 10.105], [2.059, 2.157, 12.22], [-2.187, 2.044, 12.288], [0.821, 4.517, 12.307], [2.815, 7.614, 12.306], [4.028, 4.361, 12.341], [-0.843, 10.845, 12.417], [-5.743, 4.756, 12.542], [-2.359, 4.79, 12.63], [-0.052, 7.679, 12.773], [2.489, 5.012, 14.173], [-0.455, 5.439, 14.22], [0.442, 9.836, 14.226], [5.519, 4.626, 14.232], [-4.355, 8.379, 14.314], [0.752, 3.024, 14.321], [-0.789, 0.99, 14.344], [-4.706, 3.676, 14.407], [4.335, 6.929, 14.38], [-5.978, 6.35, 14.393], [-3.345, 5.946, 14.469], [-2.037, 3.284, 14.525], [-1.597, 7.904, 14.563], [1.503, 7.369, 14.556], [1.097, 5.206, 16.361], [3.995, 4.802, 16.368], [-1.101, 10.088, 16.374], [1.736, 9.655, 16.393], [2.268, 2.828, 16.389], [-1.756, 5.634, 16.424], [0.585, 0.769, 16.411], [5.742, 6.796, 16.436], [-0.02, 7.645, 16.45], [-0.575, 3.193, 16.446], [2.908, 7.187, 16.468], [-4.607, 6.044, 16.492], [-2.919, 8.101, 16.494], [-3.445, 3.589, 16.513], [0.855, 3.004, 18.488], [-0.854, 0.956, 18.502], [5.442, 4.617, 18.508], [-4.305, 8.279, 18.516], [-2.008, 3.388, 18.533], [4.295, 7.013, 18.529], [2.568, 5.008, 18.5], [-3.144, 5.837, 18.55], [-4.879, 3.788, 18.536], [1.425, 7.426, 18.516], [-0.292, 5.417, 18.514], [-6.016, 6.235, 18.503], [0.291, 9.874, 18.502], [-1.42, 7.863, 18.521], [-0.575, 3.187, 20.599], [5.725, 6.836, 20.613], [4.004, 4.817, 20.61], [2.284, 2.793, 20.592], [-3.431, 3.593, 20.618], [2.867, 7.235, 20.598], [1.151, 5.209, 20.602], [-4.585, 6.033, 20.597], [1.717, 9.664, 20.592], [0.001, 7.642, 20.581], [-1.715, 5.618, 20.601], [0.57, 0.77, 20.592], [-1.149, 10.083, 20.59], [-2.865, 8.062, 20.596], [-1.996, 3.39, 22.712], [4.293, 7.042, 22.731], [2.583, 5.016, 22.686], [0.859, 2.985, 22.691], [-4.847, 3.791, 22.686], [1.447, 7.43, 22.669], [-0.296, 5.408, 22.657], [-6.02, 6.236, 22.665], [0.287, 9.864, 22.632], [-1.437, 7.851, 22.664], [-3.152, 5.836, 22.666], [-0.876, 0.966, 22.691], [5.431, 4.622, 22.684], [-4.308, 8.275, 22.682]]}, "structure_relaxed_in_r2scan": {"lattice_angstrom": [[8.015, 5.667, 0.0], [-8.015, 5.667, 0.0], [-7.112, 0.164, 43.005]], "species": ["V", "V", "V", "V", "V", "V", "V", "V", "V", "V", "V", "V", "V", "V", "V", "V", "V", "V", "V", "V", "V", "V", "V", "V", "V", "V", "V", "V", "Se", "Se", "Se", "Se", "Se", "Se", "Zn", "Zn", "Zn", "Zn", "Se", "Se", "Se", "Zn", "Se", "Se", "Se", "Se", "Zn", "Zn", "Zn", "Zn", "Zn", "Zn", "Zn", "Zn", "Se", "Se", "Se", "Se", "Se", "Se", "Se", "Se", "Zn", "Zn", "Zn", "Zn", "Se", "Se", "Se", "Se", "Zn", "Zn", "Zn", "Zn", "Se", "Se", "Se", "Se", "Zn", "Zn", "Zn", "Zn", "Se", "Se", "Se", "Se", "Zn", "Zn", "Zn", "Zn", "Se", "Se", "Se", "Se", "Zn", "Zn", "Zn", "Zn", "Se", "Se", "Se", "Se", "Zn", "Zn", "Zn", "Zn", "Se", "Se", "Se", "Se", "Zn", "Zn", "Zn", "Zn", "Se", "Se", "Se", "Se", "Zn", "Zn", "Zn", "Zn", "Zn", "Zn", "Zn", "Se", "Se", "Se", "Zn", "Se", "Zn", "Zn", "Se", "Zn", "Se", "Se", "Se", "Se", "Se", "V", "V", "V", "V", "V", "V", "V", "V", "V", "V", "V", "V", "V", "V", "V", "V", "V", "V", "V", "V", "V", "V", "V", "V", "V", "V", "V", "V", "V", "V", "V", "V", "V", "V", "V", "V", "V", "V", "V", "V", "V", "V", "V", "V", "V", "V", "V", "V", "V", "V", "V", "V", "V", "V", "V", "V", "V", "V", "V", "V", "V", "V", "V", "V", "V", "V", "V", "V", "V", "V"], "cartesian_positions_angstrom": [[0.235, 10.689, -18.452], [0.865, 3.787, -18.424], [2.475, 5.896, -18.423], [-0.901, 1.766, -18.441], [-0.348, 6.23, -18.363], [-2.033, 4.205, -18.419], [4.211, 7.912, -18.397], [5.326, 5.446, -18.442], [-4.889, 4.675, -18.338], [3.693, 3.453, -18.296], [-1.509, 8.659, -18.287], [1.335, 8.31, -18.282], [-3.187, 6.67, -18.23], [-6.007, 7.071, -18.261], [-0.502, 3.93, -16.473], [-6.432, 4.87, -16.413], [6.82, 5.253, -16.514], [1.064, 5.971, -16.365], [-1.68, 6.222, -16.32], [-2.406, 1.929, -16.462], [3.781, 5.758, -16.42], [-3.433, 4.378, -16.329], [0.556, 1.488, -16.344], [-2.951, 9.073, -16.23], [2.748, 8.255, -16.272], [2.238, 3.674, -16.257], [-0.179, 8.451, -16.168], [-4.492, 6.881, -16.084], [5.369, 5.684, -14.641], [-1.927, 3.475, -14.595], [-4.982, 4.69, -14.489], [-2.29, 7.594, -14.407], [1.393, 7.382, -14.368], [1.888, 2.154, -14.348], [0.113, 10.761, -14.284], [0.618, 4.745, -14.144], [-2.226, 8.639, -12.038], [1.383, 8.148, -12.045], [3.89, 4.371, -12.012], [-0.125, 9.983, -12.0], [-0.109, 4.213, -11.914], [1.954, 3.07, -11.724], [5.978, 7.208, -10.172], [-1.957, 7.112, -10.085], [-6.054, 7.013, -10.008], [2.068, 7.115, -10.027], [0.094, 5.648, -10.035], [4.159, 5.653, -10.012], [7.84, 5.753, -9.941], [-3.968, 5.971, -9.565], [-1.95, 2.726, -8.103], [1.978, 2.846, -8.017], [-2.023, 8.508, -8.023], [1.966, 8.529, -8.019], [-0.028, 9.921, -8.008], [-0.01, 4.261, -8.006], [3.99, 4.246, -7.994], [-3.979, 4.201, -7.983], [2.004, 7.084, -6.011], [-2.004, 7.084, -6.011], [-2.004, 1.417, -6.011], [2.004, 1.417, -6.011], [-4.007, 5.667, -6.011], [0.0, 0.0, -6.011], [0.0, 5.667, -6.011], [4.007, 5.667, -6.011], [-4.007, 4.25, -4.007], [0.0, 9.918, -4.007], [0.0, 4.25, -4.007], [4.007, 4.25, -4.007], [-2.004, 8.501, -4.007], [2.004, 2.834, -4.007], [2.004, 8.501, -4.007], [-2.004, 2.834, -4.007], [-2.004, 7.084, -2.004], [2.004, 1.417, -2.004], [2.004, 7.084, -2.004], [-2.004, 1.417, -2.004], [0.0, 0.0, -2.004], [4.007, 5.667, -2.004], [-4.007, 5.667, -2.004], [0.0, 5.667, -2.004], [0.0, 9.918, 0.0], [4.007, 4.25, 0.0], [-4.007, 4.25, 0.0], [0.0, 4.25, 0.0], [2.004, 2.834, 0.0], [-2.004, 2.834, 0.0], [-2.004, 8.501, 0.0], [2.004, 8.501, 0.0], [2.004, 1.417, 2.004], [-2.004, 1.417, 2.004], [-2.004, 7.084, 2.004], [2.004, 7.084, 2.004], [4.007, 5.667, 2.004], [0.0, 5.667, 2.004], [0.0, 0.0, 2.004], [-4.007, 5.667, 2.004], [4.007, 4.25, 4.007], [0.0, 4.25, 4.007], [0.0, 9.918, 4.007], [-4.007, 4.25, 4.007], [-2.004, 2.834, 4.007], [2.004, 8.501, 4.007], [2.004, 2.834, 4.007], [-2.004, 8.501, 4.007], [-2.004, 1.417, 6.011], [2.004, 7.084, 6.011], [2.004, 1.417, 6.011], [-2.004, 7.084, 6.011], [0.0, 5.667, 6.011], [-4.007, 5.667, 6.011], [4.007, 5.667, 6.011], [0.0, 0.0, 6.011], [-4.022, 4.243, 7.992], [4.036, 4.191, 7.995], [-0.006, 9.906, 8.056], [-0.004, 4.318, 8.083], [-1.986, 2.906, 7.959], [1.966, 2.895, 7.976], [1.997, 8.494, 8.032], [-1.965, 8.415, 8.061], [-3.934, 5.978, 9.643], [4.022, 5.558, 9.991], [-0.117, 11.398, 9.992], [5.912, 7.145, 9.938], [-6.066, 7.086, 9.932], [2.116, 7.072, 10.027], [0.002, 5.807, 10.093], [-1.995, 7.2, 10.128], [1.962, 2.093, 12.257], [-2.094, 2.05, 12.304], [0.772, 4.492, 12.324], [2.783, 7.68, 12.34], [4.01, 4.367, 12.34], [-0.868, 10.767, 12.407], [-5.782, 4.732, 12.53], [-2.469, 4.799, 12.662], [-0.021, 7.629, 12.827], [2.466, 5.013, 14.177], [-0.48, 5.456, 14.306], [0.455, 9.844, 14.289], [5.522, 4.619, 14.23], [-4.406, 8.386, 14.341], [0.706, 3.02, 14.331], [-0.735, 0.945, 14.324], [-4.68, 3.693, 14.412], [4.345, 6.9, 14.399], [-5.981, 6.316, 14.398], [-3.285, 6.022, 14.546], [-2.007, 3.284, 14.508], [-1.572, 7.923, 14.615], [1.536, 7.356, 14.636], [1.115, 5.202, 16.381], [3.997, 4.79, 16.41], [-1.107, 10.101, 16.397], [1.733, 9.648, 16.407], [2.254, 2.827, 16.394], [-1.735, 5.642, 16.458], [0.58, 0.772, 16.419], [5.754, 6.781, 16.438], [-0.03, 7.651, 16.482], [-0.573, 3.186, 16.46], [2.939, 7.174, 16.506], [-4.637, 6.038, 16.501], [-2.93, 8.107, 16.533], [-3.435, 3.578, 16.505], [0.866, 3.004, 18.431], [-0.87, 0.949, 18.474], [5.444, 4.631, 18.499], [-4.283, 8.28, 18.514], [-2.013, 3.388, 18.504], [4.279, 7.01, 18.518], [2.578, 5.009, 18.505], [-3.146, 5.823, 18.522], [-4.885, 3.763, 18.528], [1.424, 7.42, 18.51], [-0.281, 5.429, 18.505], [-5.997, 6.21, 18.458], [0.283, 9.869, 18.492], [-1.409, 7.869, 18.534], [-0.556, 3.161, 20.537], [5.732, 6.85, 20.577], [4.009, 4.819, 20.584], [2.301, 2.774, 20.534], [-3.424, 3.592, 20.588], [2.862, 7.247, 20.564], [1.158, 5.184, 20.53], [-4.57, 6.032, 20.552], [1.711, 9.681, 20.534], [-0.002, 7.637, 20.512], [-1.705, 5.589, 20.537], [0.555, 0.774, 20.533], [-1.158, 10.105, 20.526], [-2.864, 8.055, 20.557], [-2.003, 3.367, 22.653], [4.277, 7.046, 22.68], [2.584, 5.016, 22.61], [0.864, 2.966, 22.605], [-4.863, 3.8, 22.621], [1.445, 7.411, 22.572], [-0.284, 5.378, 22.544], [-6.022, 6.234, 22.585], [0.28, 9.855, 22.533], [-1.43, 7.85, 22.547], [-3.136, 5.837, 22.578], [-0.881, 0.966, 22.634], [5.431, 4.647, 22.616], [-4.291, 8.29, 22.624]]}}], "notes_on_the_results": {"notes": ["in cells 1, 2, 3 and 4 the two interfaces together are rich in the semiconductor's anions, as the search could choose among a face's endings and add atoms; a real contact with fewer to draw on could have another barrier", "at electron barriers under 0.22 eV the Fermi level is inside r²SCAN's own conduction band, whose electrons may hold the barrier up", "the search could add or remove atoms at the chemical potentials given, as if from a reservoir, and the interface energy includes what that gained; had the two crystals been their only source, with pure elements left over, the same cells would give 1.34 J/m², or less if those elements reacted in turn", "the calculated gap is 0.2 to 0.4 eV narrower than the measured one"]}, "run_times": ["structure search with the learned potential PET-MAD, 5 runs (100 to 209 atoms): 596 to 1,039 s each on 16 vCPUs (AMD EPYC).", "r²SCAN relaxation in our DFT code, 2 runs (100 to 145 atoms): 169 to 372 s each on 16 vCPUs (AMD EPYC).", "r²SCAN single point in our DFT code (145 atoms): 1,620 s on 16 vCPUs (AMD EPYC).", "r²SCAN single point in our DFT code (100 atoms): 195 s on 16 vCPUs (AMD EPYC).", "r²SCAN relaxation in our DFT code, 2 runs (187 to 209 atoms): 396 to 400 s each on 60 vCPUs (AMD EPYC).", "r²SCAN single point in our DFT code, 2 runs (187 to 209 atoms): 258 to 557 s each on 60 vCPUs (AMD EPYC)."]}